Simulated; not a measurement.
{"formula": "Ca2CoHfO6", "space_group": "P2_1/c", "property": "orbital make-up of the electronic states", "method": {"name": "r²SCAN+U (U = 2.3 eV on Co), with Löwdin's projections of the states", "program": "our DFT code", "known_error": "In our tests on eleven compounds of Cr to Ni, VASP's U, which acts on other orbitals than our DFT code's, gave the d states 1 to 9 points more of the valence edge, in one made the lowest empty state another band's, and moved the d states' centre up by up to 0.4 eV and the anion's p down by up to 0.6 in the five where those were compared, while another choice of orbitals often changes a share by 10 to 60% of itself."}, "notes": ["Our DFT code projects the states on free atoms' orbitals, made orthogonal by Löwdin's method, and our own script averages over energy, so counts and shares are approximate.", "A shell's centre is the mean energy of the middle 80% of its filled states, over all its element's atoms, and its marks are the means around their 10% and 90% points. Its count includes its share of the bonds, so a formally empty shell has one too.", "What a shell has below the lowest energy that is counted, as in the 2s bands of N, O and F, is left out, so its count can be short.", "Energies are from the valence-band top, and states are counted down to −12 eV. A shell may have gaps between its marks, so its centre is a mean and needn't be a level. Weight in a distant band can pull a mark far out, and the centre too.", "The U lowers the filled states of the shell that it acts on and raises the empty ones, so these figures depend on its size.", "The shares of the highest filled and the lowest empty state are means over any states that are degenerate with them. Those within 0.3 eV can differ, since a flatter band nearby can outweigh that state.", "The rest of the states lies in shells that aren't named, such as most elements' outer s, or in no orbital, as between the atoms. Most metals' empty p shells aren't projected on, so their neighbours' counts and shares take in part of that weight.", "The empty d shell of Ca is projected on for the shares, and not for the counts.", "The d shell of Ca is wide enough to take in part of the neighbours' states, so its weight in the filled states can be too high.", "These states are calculated without spin–orbit coupling, which would split Hf 5d.", "The remaining notes are on the crystal's structure and ground state.", "In our tests on oxides, the gap in r²SCAN with a U missed measured ones by 0.5 eV on average, and was about as often too wide as too narrow.", "r²SCAN+U can choose the wrong magnetic order, or give one to a crystal that really has none."], "caution": "The crystal's structure or ground state is in some doubt; see the notes after the results.", "values": {"filled_shells": {"Co 3d": {"electrons_per_atom": 6.9, "centre_eV": -3.43, "lower_mark_eV": -5.2, "upper_mark_eV": -0.5}, "Hf 5d": {"electrons_per_atom": 1.8, "centre_eV": -2.98, "lower_mark_eV": -4.7, "upper_mark_eV": -1.3}, "O 2p": {"electrons_per_atom": 5.1, "centre_eV": -2.0, "lower_mark_eV": -4.5, "upper_mark_eV": -0.3}}, "shares_within_0.3_eV_of_the_valence_band_top_percent": {"O 2p": 82, "Co 3d": 14, "Ca 3d": 2, "the rest": 2}, "shares_within_0.3_eV_of_the_conduction_band_bottom_percent": {"Co 3d": 73, "O 2p": 20, "Hf 5d": 3, "Ca 3d": 1, "the rest": 3}, "shares_of_the_highest_filled_state_percent": {"O 2p": 67, "Co 3d": 30, "Ca 3d": 2, "the rest": 1}, "shares_of_the_lowest_empty_state_percent": {"Co 3d": 70, "O 2p": 17, "Hf 5d": 8, "Ca 3d": 2, "the rest": 3}}, "structure": {"cell": {"a": 5.396, "b": 5.47, "c": 9.329, "beta": 124.77}, "sites": [["Ca", "4e", 0.2388, 0.0429, 0.7484], ["Co", "2a", 0, 0, 0], ["Hf", "2d", 0.5, 0, 0.5], ["O", "4e", 0.1539, 0.2195, 0.4585], ["O", "4e", 0.2375, 0.6994, 0.4587], ["O", "4e", 0.3182, 0.0202, 0.2385]], "relaxed_in": "r²SCAN+U (U = 2.3 eV on Co)", "starting_structure": "a guess, made by putting other elements into a known structure and scaling its cell"}, "ground_state": {"method": "r²SCAN+U", "program": "our DFT code", "energy_above_hull_meV_per_atom": 68, "magnetic_order": "antiferromagnetic"}, "notes_on_the_results": {"notes": ["The remaining notes are on the crystal's structure and ground state.", "The electrons with a U may settle in several states, and this is the lowest that a search found in this cell."]}, "run_times": {"this_property": ["Our DFT code, r²SCAN+U single point with density of states, 2 runs (40 atoms, 60 k-points, 440-point k-mesh for the density of states, spin-polarised): 7.0 to 7.3 min each on 16 vCPUs (AMD EPYC).", "Of these, the runs added for the analysis of the shells (methods run: r²SCAN+U) used 1.9 vCPU-hours.", "Of these, the runs added for the analysis of the band edges (methods run: r²SCAN+U) used 2.0 vCPU-hours.", "A calculation may also rest on runs that weren't added for it."]}}